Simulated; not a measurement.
{"formula": "LaMnRhSi2", "space_group": "I-4m2", "property": "magnetic ordering temperature, exchange couplings and magnons", "method": {"name": "r²SCAN linear response, with a classical Monte Carlo", "program": "The DFT code and UppASD 6.0.2"}, "notes": ["These values belong to the calculated collinear order, which may well not be the real one, and another order would have others.", "The spins are turned slightly, with all the electrons free to relax, and the energy is mapped on E = −Σ J e·e over pairs of unit vectors, so a positive J favours parallel spins.", "The response is on a k-mesh of 525 points, with 112 empty bands and a smearing of 0.1 eV.", "The model leaves out anisotropy, which can hold a collinear order against a small gain.", "The Curie–Weiss temperature is much rougher than an ordering temperature, and can have the wrong sign where couplings compete.", "A coupling's neighbours are the number of such pairs that an atom of its first site has, on average.", "The remaining notes are on the crystal's structure and ground state.", "r²SCAN can give a metal moments that are too large, or that the real one lacks, and can choose the wrong order."], "caution": "Some of these results are doubtful; see the notes after them.", "values": {"neel_temperature_K": null, "mean_field_temperature_K": null, "curie_weiss_temperature_K": -201, "model_keeps_the_order": false, "magnon_bandwidth_meV": null, "mean_spins_with_what_they_induce_μB": {"Mn": 3.5}, "chief_couplings": [{"pair": "Mn–Mn", "distance_Å": 4.11, "neighbours": 4, "spins": "half opposed", "J_meV": 6.9}, {"pair": "Mn–Mn", "distance_Å": 5.82, "neighbours": 4, "spins": "opposed", "J_meV": -27.2}, {"pair": "Mn–Mn", "distance_Å": 6.01, "neighbours": 4, "spins": "parallel", "J_meV": 3.3}, {"pair": "Mn–Mn", "distance_Å": 6.01, "neighbours": 4, "spins": "opposed", "J_meV": 2.0}, {"pair": "Mn–Mn", "distance_Å": 8.23, "neighbours": 2, "spins": "parallel", "J_meV": 1.1}, {"pair": "Mn–Mn", "distance_Å": 8.23, "neighbours": 2, "spins": "parallel", "J_meV": 0.3}, {"pair": "Mn–Mn", "distance_Å": 8.36, "neighbours": 4, "spins": "parallel", "J_meV": 1.0}, {"pair": "Mn–Mn", "distance_Å": 8.36, "neighbours": 4, "spins": "opposed", "J_meV": 0.4}, {"pair": "Mn–Mn", "distance_Å": 8.36, "neighbours": 8, "spins": "half opposed", "J_meV": -0.3}, {"pair": "Mn–Mn", "distance_Å": 9.2, "neighbours": 4, "spins": "opposed", "J_meV": 1.4}, {"pair": "Mn–Mn", "distance_Å": 9.2, "neighbours": 4, "spins": "parallel", "J_meV": -0.4}]}, "structure": {"cell": {"a": 4.113, "c": 10.518}, "sites": [["La", "2a", 0, 0, 0], ["Mn", "2c", 0, 0.5, 0.25], ["Rh", "2d", 0, 0.5, 0.75], ["Si", "4e", 0, 0, 0.3786]], "relaxed_in": "r²SCAN", "starting_structure": "a calculated one, made by putting other elements into a structure from the Materials Project or the Crystallography Open Database and relaxing it with the learned potential PET-OMat"}, "ground_state": {"method": "r²SCAN", "program": "dft", "energy_above_hull_meV_per_atom": 0, "magnetic_order": "antiferromagnetic"}, "notes_on_the_results": {"notes": ["In this calculation it is a metal.", "All of one atom's couplings add up to: Mn +116 meV. In such a sum each counts as positive where it favours this order. The model fades them out between 7 and 14 Å, and each sum is of the faded ones, though the chief couplings are given whole. Pairs that the crystal's symmetry relates have different couplings in this order, which no Heisenberg model on a rigid lattice would give. The couplings are therefore averaged for all but the magnons, and then add up to: Mn +112 meV. In the model, parallel spins lie 82 meV per spin above this order, with the structure held.", "Cooled in UppASD, the model ends in a spiral or canted state, 0.69 meV per spin below this order. That gain is 1.2% of the cooled state's energy. In that state the Mn–Mn pairs at 6.01 Å that are opposed in this order have a mean cosine of 0.00, and the Mn–Mn pairs at 6.01 Å that are parallel in this order have a mean cosine of 0.00.", "In a classical Monte Carlo (UppASD) the cooled state orders at 220 K, against 438 K in mean field. Since that state isn't the collinear order that was calculated, neither of its temperatures is given as a value.", "The remaining notes are on the crystal's structure and ground state.", "In its magnetic order, a distortion shifts atoms by up to 0.01 Å, which is averaged out in the structure that is given."]}, "run_times": {"this_property": ["r²SCAN single point (10 atoms, 100 k-points, spin-polarised, light settings): 14 s on 4 vCPUs (AMD EPYC).", "r²SCAN single point with exchange couplings (10 atoms, 525 k-points, spin-polarised): 16 min on 16 vCPUs (AMD EPYC).", "UppASD, classical Heisenberg Monte Carlo temperature scan with the model's ground state and spin waves (2 spins and 142 couplings per cell, supercells of some thousands of spins): 26 s on 16 vCPUs (AMD EPYC).", "Together these used 4.3 vCPU-hours."]}}